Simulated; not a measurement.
{"formula": "FeCo2CuN", "space_group": "P4/mmm", "property": "plasma frequency and Fermi velocity", "method": {"name": "r²SCAN", "program": "The DFT code and BoltzTraP2 26.3.1", "known_error": "In our tests on 28 metals, its plasma frequencies missed the measured ones by 13% in the median and were mostly too high, most of all in the magnets Fe and FeSn, at 1.7 and 2.6 times the measured."}, "notes": ["BoltzTraP2 interpolated the bands from 356 irreducible k-points. The sums over the Fermi surface are at 300 K, without spin–orbit coupling. The plasma frequency is Drude's, unscreened. All electrons are taken to have one mean free path λ, which isn't calculated. Correlations that make electrons heavier are left out.", "These are the figures of the magnetic order that is given, and can change much with that order.", "The remaining notes are on the crystal's structure and ground state.", "r²SCAN can give a metal moments that are too large, or that the real one lacks, and can choose the wrong order.", "r²SCAN puts the magnetic metals Cr, Fe and Co too low in energy beside many of their compounds, so this crystal's energy above the hull may be too high."], "values": {"plasma_frequency_eV": 3.71, "rms_fermi_velocity_1e5_m_per_s": 3.05, "resistivity_times_mean_free_path_1e-16_ohm_m2": 12.5, "lowest_plasma_frequency_eV": 3.32, "highest_plasma_frequency_eV": 4.39, "resistivity_times_mean_free_path_along_best_axis_1e-16_ohm_m2": 7.96, "resistivity_times_mean_free_path_along_worst_axis_1e-16_ohm_m2": 17.4, "spin_polarisation_of_current_percent": 16}, "structure": {"cell": {"a": 3.715, "c": 3.795}, "sites": [["Fe", "1a", 0, 0, 0], ["Co", "2e", 0, 0.5, 0.5], ["Cu", "1c", 0.5, 0.5, 0], ["N", "1b", 0, 0, 0.5]], "relaxed_in": "r²SCAN", "starting_structure": "a calculated one from the Alexandria database"}, "ground_state": {"method": "r²SCAN", "program": "dft", "energy_above_hull_meV_per_atom": 108, "magnetic_order": "ferromagnetic"}, "notes_on_the_results": {"notes": ["The plasma frequency is 3.32 eV in the ab plane and 4.39 along c, with a root mean square of 3.71.", "The resistivity times λ is 17.4 × 10⁻¹⁶ Ω m² in the ab plane and 7.96 along c, with a harmonic mean of 12.5.", "The mean plasma frequency is 2.83 eV for the majority spin and 2.40 eV for the minority spin, which add in squares. In these sums the two spins have 0.12 and 0.48 states per eV and atom, with root-mean-square velocities of 5.20 and 2.21 × 10⁵ m/s. With one relaxation time, the current's spin polarisation is 16%, in favour of the majority spin."]}, "run_times": {"this_property": ["r²SCAN single point with band energies (5 atoms, 1,694 k-points, bands at 135 k-points, spin-polarised): 26 s on 4 vCPUs (AMD EPYC).", "r²SCAN single point with band energies, 2 runs (5 atoms, 1,694 k-points, spin-polarised): 11 s (bands at 356 k-points) and 12 s (bands at 320 k-points) on 16 vCPUs (AMD EPYC).", "BoltzTraP2, band interpolation and Boltzmann transport, 2 runs (5 atoms): 11 s (7 bands, 135 irreducible k-points) and 11 s (8 bands, 356 irreducible k-points) on 4 vCPUs (AMD EPYC).", "Together these used 9.3 vCPU-minutes."]}}